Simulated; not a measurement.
{"property": "formation energy and charge levels of a defect in a 2D semiconductor or insulator", "host": "monolayer MoS₂ (2H) under 2% biaxial compression", "formula": "MoS2", "defect": "an interstitial of C inside the layer", "symbol": "C_i", "series": ["Interstitials in monolayer MoS₂ under 2% biaxial compression, with what is put in changing", "C_i in monolayer MoS₂, with the biaxial strain changing"], "method": "Plane-wave PAW DFT in our DFT code, on a free-standing monolayer that repeats only in its plane, with no symmetry and no vibrations. r²SCAN+rVV10 made 100 rough relaxations in a cell of 48 sites at one k-point, from different sites, remade bonds, random moves and net spins, and from the lowest neutral shapes among 120 relaxations in a learned potential. The search had no starts from the learned potential PET-MAD. In 3,051 other cases its starts gave a neutral form over 0.1 eV (4% of a typical gap) below the other first starts' in 1.0%, and such a form of another defect in 2.4%. That test covered only neutral states. r²SCAN+rVV10 relaxed the lowest few at each charge in the main cell of 108 sites at Γ, and HSE06, which has no dispersion here, relaxed the lowest few of those, and each charge's shape at the next. r²SCAN+rVV10 also tried HSE06's lowest. rev-vdW-DF2 relaxed only r²SCAN+rVV10's lowest, or failing that HSE06's. Each of these three functionals has its own lattice, which is strained and held. Forces were brought under 0.025 eV/Å. The charges from −2 to +2 were tried. The screened hybrid is a single point on HSE06's structure. It is r²SCAN with a share of exact exchange that follows the sheet's calculated screening, from 6% at short range to 100% at long range. Spin–orbit coupling is only in the values that name it, which are single points with any moment along the normal. Each listed charge's lowest state in the main cell was tested by our DFT code's search for lower electronic states. A charged cell is corrected to a lone defect by our own form of the dielectric-slab correction (after Komsa and others, Phys. Rev. X 4, 031044), with r²SCAN+rVV10's static polarisabilities and the far atoms' potentials.", "lab_check_and_known_error": "This kind missed its lab check for levels, sites and ionisation energies, and passed it for the type of doping. The levels were measured by tunnelling in Mo and W dichalcogenides on substrates, while these sheets are free, and are themselves uncertain by 0.1 to 0.35 eV. With spin–orbit shifts added, HSE06's one-electron levels missed 21 measured depths by 0.30 eV on average (14% of the gap, against a mark of 10%), mostly by being shallower, and ordered 87% of clearly different pairs rightly. Its charge transition levels missed 12 by 0.29 eV (15%), the screened hybrid's by 0.27 (14%), and both ordered only 55% rightly. HSE06 had the measured type of doping in 24 of 26 cases, and the site, shape or spin in 10 of 14, some of them measured on thicker crystals, and two hosts' ionisation energies missed by 3% on average. Before doubtful measurements were set aside those were 25 of 29, 10 of 15 and, for three hosts, 6%. No formation energy was checked against a measurement. In r²SCAN+rVV10, and mostly in Mo and W dichalcogenides, a cell about twice as large moved formation energies and levels by 0.02 eV on average (under 1% of the mean energy or gap), though a shallow carrier's can move by 0.2. In that functional VASP repeated 49 formation energies to 0.02 eV on average (0.7% of their mean size), and 99 levels to under 0.01 eV (0.3% of the gap). In 59 cases from across this kind, a search with three times the starts found an HSE06 state that was over 0.1 eV lower (4% of a typical gap) at 10 of 195 charges, by up to 0.85 eV, though at none in a Mo or W dichalcogenide.", "definitions": "A defect counts as named while its guests stay near their sites and no other atom leaves its own by most of a bond. Other defects of the same atoms, such as swaps, weren't searched in full. Charge transition levels are thermodynamic, between the lowest shapes and spins found at each charge, and include the weakly screened energy of charging a sheet in vacuum. Of the band gaps, only the screened hybrid's and G₀W₀'s have that energy too, so a level just beyond another method's edge (a negative depth) can be inside a free sheet's gap. The screened hybrid's depths can be a few tenths of an eV too large, as its gap is mostly wider than G₀W₀'s and lacks spin–orbit coupling. A substrate or a dielectric would narrow the gap, and make donors and acceptors shallower. A carrier spreads over the cell if its mean weight on the outer half of the atoms is over 60% of that on all. A charge that is only such a carrier isn't counted, and a method that doesn't hold a charge has no value for its levels. A defect that is positive at mid-gap acts as a donor, and one that is negative as an acceptor, while a neutral one may still be a deep trap. There two charges are given where a level lies within 0.1 eV, and a neutral defect's spread carrier counts as given up. The screening length is 2π times the in-plane polarisability. One-electron levels are Kohn–Sham eigenvalues above that method's valence band, aligned by the far atoms with no charge correction. They're among the ten bands on either side of the last filled one, less those that spread over the cell. Without spin or spin–orbit coupling each holds two electrons. HSE06's solid reservoirs have r²SCAN+rVV10's cells, which are scaled to its own minimum unless they hold layers, chains or molecules. In a limit that is rich in one of the host's elements, the monolayer sets the other's, and no further compound is considered. A method in which the monolayer is unstable against its elements has no such limits. Heights count from the bent sheet, and nearest atoms are in Å from the defect's middle, with z along the normal. Moments are Hirshfeld's. A small v is a vacancy.", "notes": ["In HSE06 and r²SCAN+rVV10 neutral C_i is metastable, since the same atoms are lower as another defect, which is described at the end. No barrier between them was calculated, and no other neutral value is of that form.", "C_i(-1) is counted, in r²SCAN+rVV10 and the runs that start from it, with another shape. There: One C lies 0.37 Å from the sheet's middle plane, in a hollow, with 1 S at 1.81 Å and 3 Mo at 2.00 (×2) and 2.08 Å.", "In HSE06 the level to the charge -2 lies well inside the conduction band, and isn't listed."], "host_values": {"lattice_constants_Å": {"HSE06": [3.087], "r²SCAN+rVV10": [3.109], "rev-vdW-DF2": [3.107]}, "bonds_in_HSE06_Å": {"Mo–S": [2.37]}, "band_gap_eV": {"HSE06": 2.5, "screened hybrid": 3.01, "r²SCAN+rVV10": 2.03, "rev-vdW-DF2": 1.81, "r²SCAN+rVV10 with spin–orbit coupling": 1.92}, "valence_band_from_the_vacuum_eV": {"HSE06": -6.28, "screened hybrid": -6.58, "r²SCAN+rVV10": -6.1, "rev-vdW-DF2": -6.07, "r²SCAN+rVV10 with spin–orbit coupling": -6.03}, "static_screening_length_in_r²SCAN+rVV10_Å": 41.1, "formation_energy_eV_per_formula_unit": {"HSE06": -2.88, "r²SCAN+rVV10": -2.73, "rev-vdW-DF2": -2.64}}, "formation_energy_when_neutral_eV": {"caution": "Some of these results are doubtful; see the notes after them.", "from graphite": {"HSE06": 5.61, "r²SCAN+rVV10": 5.46, "rev-vdW-DF2": 5.19}, "notes_on_the_results": {"caution": ["At the charge 0 the same atoms were 2.1 eV lower as another defect, in HSE06, which isn't counted."]}}, "energy_released_as_the_free_neutral_atom_joins_the_sheet_eV": {"HSE06": 2.08, "r²SCAN+rVV10": 2.25, "rev-vdW-DF2": 2.62}, "charge_with_the_Fermi_level_at_mid_gap": {"HSE06": "0", "screened hybrid": "0", "r²SCAN+rVV10": "0", "rev-vdW-DF2": "0"}, "charges_stable_within_the_gap": {"HSE06": [2, 1, 0], "screened hybrid": [2, 1, 0, -1]}, "charge_transition_levels": [{"transition": "(+2/+1)", "caution": "Some of these results are doubtful; see the notes after them.", "from_the_vacuum_eV": {"HSE06": -6.12, "screened hybrid": -6.09, "r²SCAN+rVV10": -6.0, "rev-vdW-DF2": -5.91, "r²SCAN+rVV10 with spin–orbit coupling": -6.0}, "above_the_valence_band_eV": {"HSE06": 0.17, "screened hybrid": 0.48, "r²SCAN+rVV10": 0.11, "rev-vdW-DF2": 0.16, "r²SCAN+rVV10 with spin–orbit coupling": 0.03}, "below_the_conduction_band_eV": {"HSE06": 2.33, "screened hybrid": 2.53, "r²SCAN+rVV10": 1.92, "rev-vdW-DF2": 1.65, "r²SCAN+rVV10 with spin–orbit coupling": 1.89}, "notes_on_the_results": {"caution": ["At the charge +2 the same atoms were 0.3 eV lower as another defect, in r²SCAN+rVV10's rough search, which isn't counted. At the charge +1 the same atoms were 1.4 eV lower as another defect, in HSE06, which isn't counted."]}}, {"transition": "(+1/0)", "caution": "Some of these results are doubtful; see the notes after them.", "from_the_vacuum_eV": {"HSE06": -5.53, "screened hybrid": -5.43, "r²SCAN+rVV10": -5.62, "rev-vdW-DF2": -5.83, "r²SCAN+rVV10 with spin–orbit coupling": -5.62}, "above_the_valence_band_eV": {"HSE06": 0.76, "screened hybrid": 1.14, "r²SCAN+rVV10": 0.49, "rev-vdW-DF2": 0.24, "r²SCAN+rVV10 with spin–orbit coupling": 0.41}, "below_the_conduction_band_eV": {"HSE06": 1.74, "screened hybrid": 1.87, "r²SCAN+rVV10": 1.54, "rev-vdW-DF2": 1.57, "r²SCAN+rVV10 with spin–orbit coupling": 1.51}, "notes_on_the_results": {"caution": ["At the charge +1 the same atoms were 1.4 eV lower as another defect, in HSE06, which isn't counted. At the charge 0 the same atoms were 2.1 eV lower as another defect, in HSE06, which isn't counted."]}}, {"transition": "(0/-1)", "caution": "Some of these results are doubtful; see the notes after them.", "from_the_vacuum_eV": {"HSE06": -3.62, "screened hybrid": -3.71, "r²SCAN+rVV10": -3.71, "r²SCAN+rVV10 with spin–orbit coupling": -3.71}, "above_the_valence_band_eV": {"HSE06": 2.67, "screened hybrid": 2.86, "r²SCAN+rVV10": 2.4, "r²SCAN+rVV10 with spin–orbit coupling": 2.32}, "below_the_conduction_band_eV": {"HSE06": -0.17, "screened hybrid": 0.15, "r²SCAN+rVV10": -0.37, "r²SCAN+rVV10 with spin–orbit coupling": -0.4}, "notes_on_the_results": {"caution": ["At the charge -1, r²SCAN+rVV10 has another shape or spin than HSE06, and rev-vdW-DF2 starts from that. At the charge -1 the carrier is lower when spread over the cell in r²SCAN+rVV10, where a higher state that holds it is counted. At the charge 0 the same atoms were 2.1 eV lower as another defect, in HSE06, which isn't counted."]}}], "agreement_of_the_methods": "HSE06, r²SCAN+rVV10 and rev-vdW-DF2 agree on the sign of the formation energy from the elements, and span 0.42 eV, or 7% of the largest. HSE06, screened hybrid, r²SCAN+rVV10 and rev-vdW-DF2 agree on its charge at mid-gap. From the vacuum, the 4 functionals' (+2/+1) levels span 0.21 eV, or 8% of HSE06's gap. From the vacuum, the 4 functionals' (+1/0) levels span 0.40 eV, or 16% of HSE06's gap. From the vacuum, the 3 functionals' (0/-1) levels span 0.09 eV, or 4% of HSE06's gap.", "states": [{"charge": 2, "method": "HSE06", "net_spin_μB": 0, "structure": "One C lies 1.15 Å from the sheet's middle plane, with 1 S at 1.57 Å and 3 Mo at 1.90 and 2.26 (×2) Å. Of the host's atoms, these have drawn apart: Mo–S from 2.37 to 3.47 Å.", "Bader_charges_e": ["C -1.18"], "one_electron_levels_in_the_gap_eV": {"HSE06": ["1.24: empty, 52% on S, 36% on Mo, 12% on C", "1.30: empty, 52% on S, 38% on Mo, 10% on C", "2.14: empty, 70% on Mo, 28% on S", "2.18: empty, 57% on Mo, 40% on S", "2.35 (×2): empty, 62% on Mo, 37% on S"], "r²SCAN+rVV10 with spin–orbit coupling": ["0.68 (×4): empty", "1.56 (×2): empty", "1.60 (×2): empty", "1.79 (×4): empty"]}, "charge_correction_eV": 3.23, "nearest_atoms": ["C 0.00 0.00 -1.21", "S -0.94 -0.54 -2.35", "Mo 1.22 0.70 0.07", "Mo -1.95 0.60 -0.23", "Mo -0.46 -1.98 -0.23", "S -0.48 -0.28 1.47", "S 1.20 2.47 -1.55", "S 2.74 -0.19 -1.55", "S -1.93 2.48 -1.68", "S 1.18 -2.91 -1.68", "Mo 2.69 -2.01 -0.05", "Mo -0.40 3.34 -0.05"], "next_states_found": [{"higher_by_eV": {"HSE06": 1.02}, "net_spin_μB": 2, "structure": "One C lies 1.26 Å from the sheet's middle plane, bridging two atoms, with 2 S at 1.72 Å and 3 Mo at 1.98 and 2.65 (×2) Å. Of the host's atoms, these have drawn apart: Mo–S from 2.37 to 3.06 Å (×2)."}]}, {"charge": 1, "method": "HSE06", "net_spin_μB": 1, "structure": "One C lies 1.27 Å from the sheet's middle plane, in a hollow, with 2 S at 1.72 Å and 3 Mo at 1.97 and 2.67 (×2) Å. Of the host's atoms, these have drawn apart: Mo–S from 2.37 to 3.06 Å (×2).", "largest_moments_μB": ["Mo 0.76"], "Bader_charges_e": ["C -0.78"], "one_electron_levels_in_the_gap_eV": {"HSE06": ["0.08: up, filled, 65% on Mo, 32% on S", "2.03: up, empty, 57% on Mo, 40% on S", "2.28: up, empty, 55% on Mo, 44% on S", "1.82: down, empty, 62% on Mo, 35% on S", "2.14: down, empty, 56% on Mo, 42% on S", "2.29: down, empty, 55% on Mo, 44% on S"], "r²SCAN+rVV10 with spin–orbit coupling": ["0.21: filled", "1.26: empty", "1.45: empty", "1.57: empty", "1.72 (×2): empty", "1.80 (×2): empty", "1.87: empty"]}, "charge_correction_eV": 0.8, "nearest_atoms": ["C 0.00 0.00 -1.22", "S 0.66 1.46 -1.86", "S -0.93 -1.30 -1.86", "Mo 0.80 -0.46 0.52", "S 2.25 -1.30 -1.26", "Mo -2.36 -0.40 -0.05", "Mo -0.83 2.25 -0.05", "S -2.44 1.41 -1.61", "S -0.95 -1.36 1.70", "S 0.70 1.50 1.70", "Mo 2.23 2.22 0.01", "Mo -0.81 -3.04 0.01"], "next_states_found": [{"higher_by_eV": {"HSE06": 0.2}, "net_spin_μB": 1, "structure": "One C lies 1.39 Å from the sheet's middle plane, bridging two atoms, with 2 S at 1.65 and 1.74 Å and 2 Mo at 1.97 and 2.44 Å. Of the host's atoms, these have drawn apart: Mo–S from 2.37 to 3.24 Å. The sheet bends by 0.1 Å across the cell."}, {"higher_by_eV": {"HSE06": 0.55}, "net_spin_μB": 1, "structure": "One C lies in the sheet's middle plane, in a hollow, with 3 Mo at 1.94 (×2) and 2.14 Å and 2 S at 2.03 Å."}]}, {"charge": 0, "method": "HSE06", "net_spin_μB": 0, "structure": "One C lies in the sheet's middle plane, in a hollow, with 3 Mo at 1.98 Å.", "Bader_charges_e": ["C -0.61"], "one_electron_levels_in_the_gap_eV": {"HSE06": [], "r²SCAN+rVV10 with spin–orbit coupling": ["0.06 (×2): filled"]}, "nearest_atoms": ["C 0.00 0.00 0.00", "Mo 0.00 1.98 0.00", "Mo 1.72 -0.99 0.00", "Mo -1.72 -0.99 0.00", "S 1.58 0.91 1.56", "S 1.58 0.91 -1.55", "S 0.00 -1.82 1.56", "S 0.00 -1.82 -1.55", "S -1.58 0.91 1.56", "S -1.58 0.91 -1.55", "Mo 3.12 1.80 0.00", "Mo 0.00 -3.60 0.00", "Mo -3.12 1.80 0.00"], "next_states_found": [{"higher_by_eV": {"HSE06": 0.34}, "net_spin_μB": 2, "structure": "One C lies 1.03 Å from the sheet's middle plane, bridging two atoms, with 2 S at 1.72 Å and 3 Mo at 2.04 and 2.47 (×2) Å. Of the host's atoms, these have drawn apart: Mo–S from 2.37 to 3.07 Å (×2). The sheet bends by 0.2 Å across the cell."}, {"higher_by_eV": {"HSE06": 0.36}, "net_spin_μB": 0, "structure": "One C lies 1.29 Å from the sheet's middle plane, bridging two atoms, with 2 S at 1.72 Å and 3 Mo at 1.98 and 2.69 (×2) Å. Of the host's atoms, these have drawn apart: Mo–S from 2.37 to 3.09 Å (×2). The sheet bends by 0.1 Å across the cell."}]}, {"charge": -1, "method": "HSE06", "net_spin_μB": 1, "structure": "One C lies 0.99 Å from the sheet's middle plane, bridging two atoms, with 2 S at 1.72 Å and 3 Mo at 2.06, 2.45 and 2.49 Å. Of the host's atoms, these have drawn apart: Mo–S from 2.37 to 3.00 Å and Mo–S from 2.37 to 3.17 Å. The sheet bends by 0.2 Å across the cell.", "largest_moments_μB": ["Mo 0.91", "Mo -0.10", "Mo -0.09", "S 0.05"], "Bader_charges_e": ["C -0.79"], "one_electron_levels_in_the_gap_eV": {"HSE06": ["0.18: up, filled, 61% on Mo, 35% on S, 5% on C", "0.93: up, filled, 65% on Mo, 30% on S, 5% on C", "1.12: up, filled, 65% on Mo, 33% on S", "0.22: down, filled, 51% on Mo, 39% on S, 10% on C", "1.43: down, filled, 65% on Mo, 33% on S"], "r²SCAN+rVV10 with spin–orbit coupling": ["0.73: filled", "0.82: filled", "1.57: filled"]}, "charge_correction_eV": 0.81, "nearest_atoms": ["C 0.00 0.00 -0.97", "S 0.74 -1.33 -1.76", "S -0.75 1.33 -1.76", "Mo -1.33 -0.54 0.51", "Mo 2.25 -0.45 -0.11", "Mo 0.77 2.21 -0.12", "S 2.36 1.35 -1.69", "S -2.51 -1.41 -1.31", "S 0.67 -1.34 1.56", "S -0.76 1.44 1.61", "Mo -2.32 2.17 0.01", "Mo 0.61 -3.13 0.00", "S 2.25 1.31 1.47"], "next_states_found": [{"higher_by_eV": {"HSE06": 0.0}, "net_spin_μB": 1, "structure": "One C lies 0.38 Å from the sheet's middle plane, in a hollow, with 1 S at 1.79 Å and 3 Mo at 1.99 (×2) and 2.06 Å."}, {"higher_by_eV": {"HSE06": 0.2}, "net_spin_μB": 3, "structure": "One C lies 1.03 Å from the sheet's middle plane, bridging two atoms, with 2 S at 1.73 Å and 3 Mo at 2.05, 2.40 and 2.47 Å. Of the host's atoms, these have drawn apart: Mo–S from 2.37 to 3.05 Å and Mo–S from 2.37 to 3.07 Å. The sheet bends by 0.2 Å across the cell."}]}], "lowest_neutral_shapes_of_the_search": [{"method": "r²SCAN+rVV10, roughly, in the small cell", "above_the_lowest_eV": 0.0, "net_spin_μB": 0, "structure": "One C lies in the sheet's middle plane, in a hollow, with 3 Mo at 1.99 Å."}, {"method": "r²SCAN+rVV10, roughly, in the small cell", "above_the_lowest_eV": 0.36, "net_spin_μB": 0, "structure": "One C lies 1.30 Å from the sheet's middle plane, bridging two atoms, with 2 S at 1.73 Å and 3 Mo at 1.99 and 2.70 (×2) Å. Of the host's atoms, these have drawn apart: Mo–S from 2.39 to 3.10 Å and Mo–S from 2.39 to 3.11 Å."}, {"method": "r²SCAN+rVV10, roughly, in the small cell", "above_the_lowest_eV": 0.39, "net_spin_μB": 2, "structure": "One C lies 1.06 Å from the sheet's middle plane, bridging two atoms, with 2 S at 1.73 Å and 3 Mo at 2.05 and 2.49 (×2) Å. Of the host's atoms, these have drawn apart: Mo–S from 2.39 to 3.08 Å and Mo–S from 2.39 to 3.09 Å."}], "the_same_neutral_atoms_as_another_defect": {"lower_by_eV": {"HSE06": 2.11, "r²SCAN+rVV10": 2.09}, "method": "HSE06", "net_spin_μB": 0, "structure": "One S lies 1.02 Å outwards and 0.59 Å sideways from a site of S, with 1 C at 1.64 Å and 1 Mo at 2.70 Å. From it, that site's other neighbours are 2 Mo at 3.41 Å. One C lies 0.40 Å inwards and 0.21 Å sideways from a site of S, with 1 S at 1.64 Å and 3 Mo at 2.08 (×2) and 2.20 Å."}, "run_times": ["r²SCAN+rVV10 single point in our DFT code (48 atoms): 12 s on 4 vCPUs (AMD EPYC).", "r²SCAN+rVV10 rough relaxations of the search, up to eight in turn, in our DFT code, 22 runs (49 atoms): 68 to 1,025 s each on 4 vCPUs (AMD EPYC 9755).", "relaxations with a learned potential, and not DFT (49 atoms): 3 s on one shared H100.", "r²SCAN+rVV10 single point in our DFT code, 7 runs (108 to 109 atoms): 25 to 115 s each on 16 vCPUs (AMD EPYC, AMD EPYC 9755).", "r²SCAN+rVV10 relaxation in our DFT code, 18 runs (109 atoms): 69 to 254 s each on 16 vCPUs (AMD EPYC 9755, Intel Xeon 6975P-C).", "HSE06 single point in our DFT code (108 atoms): 11 s on one H200.", "HSE06 relaxation in our DFT code, 20 runs (109 atoms): 12 to 27 s each on one H100.", "r²SCAN+rVV10 search for a lower electronic state in our DFT code, 8 runs (109 atoms): 275 to 467 s each on 16 vCPUs (AMD EPYC 9755).", "HSE06 search for a lower electronic state in our DFT code, 8 runs (109 atoms): 28 to 81 s each on one H100.", "screened hybrid single point in our DFT code (108 atoms): 22 s on one H200.", "screened hybrid single point with a search for a lower electronic state in our DFT code, 5 runs (109 atoms): 28 to 130 s each on one H100.", "rev-vdW-DF2 single point in our DFT code (108 atoms): 20 s on 16 vCPUs (AMD EPYC).", "rev-vdW-DF2 relaxation with a search for a lower electronic state in our DFT code, 5 runs (109 atoms): 70 to 265 s each on 16 vCPUs (AMD EPYC 9755, Intel Xeon 6975P-C).", "r²SCAN+rVV10 spin–orbit single point in our DFT code (108 atoms): 13 s on one H200.", "r²SCAN+rVV10 spin–orbit single point with a search for a lower electronic state in our DFT code, 5 runs (109 atoms): 15 to 35 s each on one H100."]}